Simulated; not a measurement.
{"formula": "MnCu3", "space_group": "I4/mmm", "property": "surface energy and work function", "of": {"face": "(0 0 1)", "terminations": ["2 Cu, with MnCu at 1.85 Å beneath it as cut", "MnCu, with 2 Cu at 1.85 Å beneath it as cut"]}, "method": {"name": "r²SCAN on a slab", "program": "dft", "known_error": "In our r²SCAN tests on four faces of Fe and Ni, work functions were 0.25 to 1.0 eV too low, and Fe's mean surface energy matched measurement; other magnets' are untested."}, "notes": ["The slab was started in the crystal's magnetic order, and no other was tried at the face.", "The surface stress is rough: in our test on one face of a metal, it went from 0.8 to 1.9 N/m with the mesh and the thickness.", "The moments are sizes, for each element's outermost atoms, however deep those lie. Each is within a sphere whose radius is about 0.4 of its atom's shortest bond, so a change in that bond at the face changes the value by that alone.", "The cut breaks 30.2 Cu–Cu (2.59 Å) and 30.2 Mn–Cu (2.59 Å) bonds per nm², for the two new faces together.", "The slab's two sides differ, so its energy and stress are their means, and any pair of numbers is in the order of the terminations.", "The slab is bare and stoichiometric. A learned potential (PET-OMat) chose its cut and starting positions, from which r²SCAN relaxed it, with its middle held. A reconstruction may have been missed, and no other thickness was tried.", "The remaining notes are on the crystal's structure and ground state.", "r²SCAN can give a metal moments that are too large, or that the real one lacks, and can choose the wrong order."], "values": {"mean_surface_energy_J_per_m2": 1.81, "work_function_eV": [4.43, 4.21], "mean_tensile_surface_stress_averaged_over_directions_N_per_m": 1.0, "outer_atoms_move_out_from_slab_middle_A": [{"Cu": -0.07}, {"Cu": -0.15, "Mn": 0.12}], "moment_within_spheres_of_topmost_atoms_μB": [{"Mn": 3.86}, {"Mn": 4.15}], "their_moment_within_spheres_in_the_crystal_μB": [{"Mn": 3.87}, {"Mn": 3.87}]}, "structure": {"cell": {"a": 3.641, "c": 7.394}, "sites": [["Mn", "2a", 0, 0, 0], ["Cu", "2b", 0, 0, 0.5], ["Cu", "4d", 0, 0.5, 0.25]], "relaxed_in": "r²SCAN", "starting_structure": "a calculated one from the Alexandria database", "slab": {"atoms": 12, "thickness_A": 11.1, "surface_cell": {"a": 3.64, "b": 3.64, "gamma": 90.0}}}, "ground_state": {"method": "r²SCAN", "program": "dft", "energy_above_hull_meV_per_atom": 12, "magnetic_order": "ferromagnetic"}, "run_times": {"this_property": ["The learned potential PET-OMat, first guess at the structure, which DFT may not use (4 atoms): 12 s on 4 vCPUs (AMD EPYC).", "The learned potential PET-OMat, screening and relaxations of candidate slabs, 3 runs (at most 96 atoms): from 18 s (1 face) to 2.0 min (13 faces) on 16 vCPUs, summing to 2.8 min.", "r²SCAN relaxation in a fixed cell, 5 runs (spin-polarised, cell with vacuum, 4 steps): from 21 s (12 atoms, 100 k-points) to 2.6 min (32 atoms, 48 k-points) on 16 vCPUs (AMD EPYC), summing to 5.8 min.", "r²SCAN single point, 7 runs (spin-polarised): from 26 s (12 atoms, 225 k-points, cell with vacuum) to 3.2 min (32 atoms, 96 k-points, cell with vacuum) on 16 vCPUs (AMD EPYC), summing to 8.7 min.", "r²SCAN single point, 3 runs (4 atoms, spin-polarised): from 55 s (4,050 k-points) to 94 s (4,092 k-points) on 4 vCPUs (AMD EPYC), summing to 3.5 min.", "Together these used 4.9 vCPU-hours.", "These runs were for 5 cuts of its faces together."]}}